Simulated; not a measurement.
{"property": "capture of carriers at a defect's level", "host": "4H-SiC", "formula": "SiC", "space_group": "P6_3mc", "defect": "F on a site of C next to a vacancy of C", "symbol": "F_C–v_C", "level": "(+3/+2)", "lies_on": "the quasi-cubic site of C and the quasi-cubic site of C", "series": ["Capture at the levels of F_C–v_C in 4H-SiC", "Capture at the (+3/+2) level of F_C in 4H-SiC, alone and with a neighbouring defect", "Capture at the (+3/+2) level of v_C in 4H-SiC, alone and with a neighbouring defect"], "method": "Every value is calculated by DFT, and not measured, in our plane-wave PAW DFT code. Each is under its method's name: the screened hybrid HSE06; DD-r²SCAN, which is r²SCAN with a share of 1/ε∞ = 0.151 of unscreened exact exchange; the middle-range hybrid HISS; or plain r²SCAN, whose gap is too narrow. The cell has 160 sites, on r²SCAN's lattice, with a shifted 2×2×2 k-mesh and smooth cutoffs centred on 510 eV (HSE06 and HISS) and 570 eV (DD-r²SCAN and r²SCAN). Each charge's start came from a search of many sites, shapes and spins in r²SCAN and HSE06, on an earlier build. HSE06 relaxed those starts. To find two states that a downhill path joins, one charge's structure is then given the other charge and relaxed. Each method relaxed both states at those spins, and followed each along the line through the minima, with closed shells kept unpolarised. Lower electronic states were searched for at both minima's structures, and not at the other points. The points take a looser SCF tolerance than the default, which moved a test's energy by under 0.2 meV. Where the carrier leaves its orbital on the defect, the difference of the two curves is extended as a straight line. Levels have Kumagai and Oba's correction (Phys. Rev. B 89, 195205), and count from that method's own band edges. The ions beyond the cell are added, as a second vibration that a point charge displaces, to the relaxation energies, Huang–Rhys factors, light, barriers and cross-sections. Cross-sections follow Alkauskas, Yan and Van de Walle (Phys. Rev. B 90, 075202), on each method's anharmonic curves. All take HSE06's electron–phonon coupling with the bands within 26 meV of the edge, uncorrected for the cell's charge, and a point charge's Sommerfeld factor at HSE06's harmonic mean mass. That analysis is by our own code. There is no spin–orbit coupling, dispersion term, vibrational entropy or narrowing of the gap by vibrations.", "lab_check": {"result": "This kind missed most of the marks that were set before it was compared with measurements. Only its levels passed. The figures are HSE06's, mostly for Si, Ge and GaN, and no gate oxide or silicon nitride was checked.", "levels": "Passed in HSE06 and DD-r²SCAN, and missed in the other two. 55 of 57 were found, and missed by 0.13 eV on average (10% of the gap), and by up to 0.67. DD-r²SCAN's missed by 0.13, HISS's by 0.18 and r²SCAN's by 0.28. Differences within a host missed by 0.14 eV, which is 90% of their mean size, though those over 0.2 eV had the right sign in 93% of pairs. The only three in oxides (Ga₂O₃ and ZnO) were all about 0.4 eV too shallow (34 to 71% of their depth). HSE06's gaps of GaN and AlN are 8% too narrow, and the other hybrids' 5 to 16% too wide. Oxides' gaps may be further off.", "relaxation_energies": "Missed. 20 were too large by 0.17 eV on average (53% of the measured mean), as an offset and not a factor, and the other hybrids' were larger still. In GaN about 0.07 eV of that comes from how the measured ones are defined. Changes within a host were good to 28%, and those over 0.1 eV had the right sign in 96% of pairs. Ten phonon energies were 37% too low, largely as they leave out the ions beyond the cell.", "light": "Missed. All 16 energies were too low, by 0.45 eV on average (17%; DD-r²SCAN's missed by 12% and HISS's by 11%) and by up to 1.3 in ZnO, though changes over 0.2 eV within a host all had the right sign. Ten widths in GaN were within 11% on average, but their order was unreliable.", "cross_sections": "Missed badly. 30 of 44 got a value. The 16 that release under three times their relaxation energy were off by a median factor of 10, and by up to 10⁵. The other 14 were off by a median factor of about 6,000, and by up to 10¹⁰ or more, nearly all too low, as were all 7 at attractive centres.", "barriers": "Missed. The cross-sections' own had a value for only 11, which missed by 0.02 eV on average, or as much as their size. Of the 16 classical barriers on the curves, 8 were under 0.1 eV, and the rest were 0.12 to 2.3 eV. So a high barrier or a small cross-section here doesn't show that the real capture is slow."}, "known_error": "A random sample, of 69 levels of 25 defects, was repeated in HSE06 in a cell about twice as large, at one k-point. In gaps over 2 eV the levels moved by 0.3% of the gap on average, the relaxation energies by 1.5% of their mean and the barriers by 5% of theirs. In narrower gaps those were 1.3%, 7% and 27%, the last mostly in a few cases. Cross-sections typically moved under twofold, but at worst by over 10⁵ (in Ge). By the later, fuller set of those repeats, about one in nine distances between the minima, and one in seven Huang–Rhys factors, moved by 10% or more. Searching 26 crossings in all coordinates changed their barriers by about 20% of their mean, and lowered 5 by over 0.1 eV. In a small cell, VASP's HSE06 repeated 172 sums of the two relaxation energies to 0.3% of their mean in the wider gaps, and to 0.5% in the narrower. In one more it ended in another electronic state, and was 55% higher. A barrier that rests on an extended curve is rough. Searching 61 defects again, with three times the random moves, found a lower state at 7 of their 183 stable charges (4%).", "definitions": "Q is the mass-weighted distance along the straight line from the higher charge's minimum (x = 0) to the lower's (x = 1). A charge's relaxation energy is its energy at the other's structure above its own minimum. Its phonon energy is from the cell's curvature along Q about that minimum, and its Huang–Rhys factor counts the phonons in its relaxation. A barrier on the curves is the least classical energy at which the two states meet, with the carrier at its band's edge. Tunnelling or a crossing off the line can make a real activation energy far lower, and a repulsive centre's field adds to it. Marcus's is (released − λ)²/4λ, for the mean relaxation energy λ, where the two are within twofold. A capture is inverted if it releases more than the final charge's relaxation energy. Light's energies are vertical ones, between the level and that band's edge. They're given where they lie in the gap and both charges keep the carrier on the defect, and don't show that it glows. A width is at half height, for a Gaussian. It takes one vibration along the line for all those in the cell, and so is narrower than they would give wherever soft and stiff ones both take part. A cross-section is for direct capture by many phonons alone, into one final structure, and is the coefficient over √(3kT/m), with the density-of-states mass. It leaves out capture through excited or hydrogen-like states, other vibrations, Auger capture and light, so a real one can be far larger. The carrier is taken to be in its band, though many oxides trap holes by themselves. A host's atom between the sites, with an empty site beside it, has sometimes just swung aside by about 1 Å, with its bonds whole. A small v is a vacancy.", "notes_with_values_in_HSE06_unless_they_name_another_method": ["Some of these results are doubtful; see the notes after them."], "band_gap_eV": {"HSE06": 3.14, "DD-r²SCAN": 3.5, "HISS": 3.68, "r²SCAN": 2.61}, "level_above_valence_band_eV": {"HSE06": 0.94, "DD-r²SCAN": 1.01, "HISS": 1.25, "r²SCAN": 0.5}, "distance_between_the_minima_u½Å": {"HSE06": 1.54, "DD-r²SCAN": 1.54, "HISS": 1.6, "r²SCAN": 1.5}, "longest_move_of_an_atom_Å": {"HSE06": 0.19, "DD-r²SCAN": 0.19, "HISS": 0.2, "r²SCAN": 0.19}, "part_of_each_relaxation_energy_from_ions_beyond_the_cell_eV": 0.09, "states": [{"charge": 3, "net_spin_μB": 0, "structure_in_HSE06": "One F lies 0.37 Å from a 4-fold site of C, with 2 Si at 1.86 to 1.92 Å. A 4-fold site of C is empty, 3.37 Å from the F. Of the host's other atoms, these have drawn together: Si–Si from 3.08 to 2.37 Å.", "relaxation_energy_eV": {"HSE06": 0.55, "DD-r²SCAN": 0.55, "HISS": 0.62, "r²SCAN": 0.49}, "phonon_energy_meV": {"HSE06": 40, "DD-r²SCAN": 41, "HISS": 42, "r²SCAN": 39}, "Huang_Rhys_factor": {"HSE06": 12.0, "DD-r²SCAN": 12.0, "HISS": 13.0, "r²SCAN": 11.0}}, {"charge": 2, "net_spin_μB": 1, "structure_in_HSE06": "One F lies 0.38 Å from a 4-fold site of C, with 2 Si at 1.87 to 1.90 Å. A 4-fold site of C is empty, 3.40 Å from the F. Of the host's other atoms, these have drawn together: Si–Si from 3.08 to 2.34 Å.", "relaxation_energy_eV": {"HSE06": 0.58, "DD-r²SCAN": 0.59, "HISS": 0.64, "r²SCAN": 0.55}, "phonon_energy_meV": {"HSE06": 44, "DD-r²SCAN": 44, "HISS": 45, "r²SCAN": 43}, "Huang_Rhys_factor": {"HSE06": 12.0, "DD-r²SCAN": 12.0, "HISS": 13.0, "r²SCAN": 11.0}}], "electron_capture": {"reaction": "F_C–v_C(+3) + e⁻ → F_C–v_C(+2)", "centre": "attractive", "energy_released_eV": {"HSE06": 2.2, "DD-r²SCAN": 2.5, "HISS": 2.43, "r²SCAN": 2.1}, "barrier_rests_on_an_extended_curve_in": "HSE06, DD-r²SCAN, HISS and r²SCAN", "Marcus's_barrier_eV": {"HSE06": 1.17, "DD-r²SCAN": 1.62, "HISS": 1.3, "r²SCAN": 1.21}, "emitted_light_eV": {"HSE06": 1.61, "DD-r²SCAN": 1.9, "HISS": 1.8, "r²SCAN": 1.56}, "its_width_at_0_K_eV": {"HSE06": 0.41, "DD-r²SCAN": 0.41, "HISS": 0.42, "r²SCAN": 0.4}, "absorbed_light_that_frees_the_carrier_eV": {"HSE06": 2.75, "DD-r²SCAN": 3.05, "HISS": 3.05, "r²SCAN": 2.59}, "doubts_on_the_cross_section": "In HSE06 the capture releases over three times its relaxation energy, where one vibration gives far too little, and other routes usually take over. An attractive centre often captures much faster through its hydrogen-like states.", "direct_multiphonon_cross_section_at_300_K_cm²": {"HSE06": 5.5e-22, "DD-r²SCAN": 2.2e-24, "HISS": 2.7e-23, "r²SCAN": 1e-21}, "its_range_among_the_hybrids_in_decades": 2.4, "in_HSE06": {"coupling_eV_per_u½Å": 0.027, "coupling_taken_at": "F_C–v_C(+2)", "Sommerfeld_factor_at_300_K": 28.0, "coefficient_at_300_K_cm³_per_s": 1.1e-14, "cross_section_cm²": {"150 K": 1.5e-22, "450 K": 3.7e-21}, "its_activation_energy_near_300_K_eV": 0.09}}, "hole_capture": {"reaction": "F_C–v_C(+2) + h⁺ → F_C–v_C(+3)", "centre": "repulsive", "energy_released_eV": {"HSE06": 0.94, "DD-r²SCAN": 1.01, "HISS": 1.25, "r²SCAN": 0.5}, "barrier_on_the_curves_eV": {"HSE06": 0.09, "r²SCAN": 0.0}, "Marcus's_barrier_eV": {"HSE06": 0.06, "DD-r²SCAN": 0.08, "HISS": 0.15, "r²SCAN": 0.0}, "emitted_light_eV": {"HSE06": 0.39, "DD-r²SCAN": 0.46, "HISS": 0.63}, "its_width_at_0_K_eV": {"HISS": 0.42}, "absorbed_light_that_frees_the_carrier_eV": {"HSE06": 1.53, "DD-r²SCAN": 1.6, "HISS": 1.88, "r²SCAN": 1.05}, "doubts_on_the_cross_section": "A point charge overstates the repulsion of so heavy or weakly screened a carrier.", "direct_multiphonon_cross_section_at_300_K_cm²": {"HSE06": 1.2e-20, "DD-r²SCAN": 7e-21, "HISS": 1.6e-21, "r²SCAN": 7.2e-20}, "its_range_among_the_hybrids_in_decades": 0.9, "in_HSE06": {"coupling_eV_per_u½Å": 0.019, "coupling_taken_at": "F_C–v_C(+3)", "Sommerfeld_factor_at_300_K": 2.2e-05, "coefficient_at_300_K_cm³_per_s": 1.1e-13, "cross_section_cm²": {"150 K": 3.6e-22, "450 K": 7.5e-20}, "its_activation_energy_near_300_K_eV": 0.12}}, "agreement_between_methods": {"the_level_lies": {"in the gap's lower half": "HSE06, DD-r²SCAN, HISS and r²SCAN"}, "the_lower_barrier_on_the_curves_is": {"the hole's": "HSE06, DD-r²SCAN, HISS and r²SCAN"}, "the_electron's_capture_is": {"inverted": "HSE06, DD-r²SCAN, HISS and r²SCAN"}, "the_hole's_capture_is": {"inverted": "HSE06, DD-r²SCAN, HISS and r²SCAN"}, "range_of_λ_among_the_hybrids_as_percent_of_its_mean": 10}, "atoms_in_HSE06": {"orbital_that_takes_the_carrier": "By Löwdin's projections at x = 0.5 and one k-point, which can make like atoms differ, it has 25% on Si4 (mostly p), 23% on Si5 (mostly p) and 7% on Si1 (mostly p), and 6% on the half of the atoms that is furthest from the defect.", "bonds_and_near_distances_that_change_most_Å_from_+3_to_+2": ["Si5–Si1 2.885 → 2.613", "Si4–Si1 2.858 → 2.627", "Si6–Si5 3.376 → 3.263", "Si1–C1 1.940 → 2.037", "Si6–Si4 3.327 → 3.233", "Si1–C2 1.930 → 2.011", "Si5–C4 1.856 → 1.905", "Si4–C3 1.862 → 1.908", "Si4–Si5 3.222 → 3.198"], "shortest_distances_between_a_vacancy's_neighbours_Å": ["Si–Si 2.37 → 2.34 (3.08 in the perfect crystal)", "Si–Si 2.86 → 2.63 (3.08 in the perfect crystal)", "Si–Si 2.89 → 2.61 (3.08 in the perfect crystal)", "Si–Si 3.22 → 3.20 (3.08 in the perfect crystal)", "Si–Si 3.33 → 3.23 (3.08 in the perfect crystal)", "Si–Si 3.38 → 3.26 (3.08 in the perfect crystal)"], "columns": "atom | place at x = 0, in Å from the defect's middle | move to x = 1, in Å | moments at x = 0 and 1, in μB | Bader charges likewise", "nearest_atoms": ["F1 | -1.68 0.09 0.06 | -0.02 -0.02 0.00 | 0.00 0.00 | -0.94 -0.95", "Si2 | -1.44 1.85 0.63 | 0.01 0.02 0.01 | 0.00 0.00 | 2.92 2.91", "Si3 | -3.12 -1.04 0.64 | 0.01 0.01 -0.01 | 0.00 0.00 | 2.90 2.91", "Si4 | 1.62 1.75 0.59 | -0.02 -0.09 0.06 | 0.00 0.21 | 2.41 2.17", "Si5 | 1.61 -0.08 -2.06 | -0.03 -0.08 0.09 | 0.00 0.18 | 2.42 2.17", "C1 | 0.23 -0.94 2.40 | 0.01 0.01 -0.03 | 0.00 0.04 | -2.75 -2.71", "C2 | 0.23 -2.70 -0.09 | 0.01 0.03 -0.01 | 0.00 0.04 | -2.76 -2.73", "C3 | 3.18 2.52 -0.07 | -0.02 -0.01 0.02 | 0.00 0.01 | -2.81 -2.81", "C4 | 3.19 0.79 -2.54 | -0.02 -0.03 0.01 | 0.00 0.01 | -2.81 -2.80", "C5 | 1.69 1.66 2.45 | 0.00 0.04 0.06 | 0.00 0.05 | -2.80 -2.84"]}, "curves_in_HSE06": {"columns": "x | Q in u½Å | the cell's energy in eV above its own minimum, of F_C–v_C(+3) | of F_C–v_C(+2). Brackets mark a point that the curve leaves out, as one charge's electrons are changing their state there or before it, and a dash one that wasn't obtained.", "points": ["-2.41 | -3.71 | 2.589 | –", "-1.75 | -2.70 | 1.394 | –", "-1.14 | -1.76 | 0.597 | –", "-0.55 | -0.85 | 0.139 | (0.835)", "0.00 | 0.00 | 0.000 | 0.494", "0.25 | 0.39 | 0.029 | 0.285", "0.50 | 0.77 | 0.116 | 0.130", "0.75 | 1.16 | 0.260 | 0.033", "1.00 | 1.54 | 0.461 | 0.000", "1.52 | 2.34 | 1.054 | 0.151", "2.02 | 3.12 | 1.869 | 0.615", "2.52 | 3.89 | 2.931 | 1.417", "3.02 | 4.66 | (4.335) | 2.636"]}, "host_crystal": {"primitive_cell_Å": ["3.0779 0.0000 0.0000", "-1.5390 2.6655 0.0000", "0.0000 0.0000 10.0772"], "supercell_matrix": [[0, 4, 0], [2, -1, -1], [-5, -2, 0]], "nearest_image_Å": 12.3, "means_over_directions_in_r²SCAN": {"optical_permittivity": 6.64, "static_permittivity": 10.0, "mean_longitudinal_optical_phonon_meV": 121}, "masses_of_one_band_and_valley_in_HSE06": {"electron": {"density_of_states": 0.35, "harmonic_mean": 0.34}, "hole": {"density_of_states": 1.6, "harmonic_mean": 0.68}}}, "notes_on_the_results": {"notes_with_values_in_HSE06_unless_they_name_another_method": ["This F_C–v_C(+3) lies 0.03 eV above the lowest that was found at that charge, which lies on the hexagonal site of C and the quasi-cubic site of C. The level between the two charges' lowest states, which needs a change of site, is at 0.98 eV from the valence band's edge."]}, "run_times": ["HSE06 relaxation and search for lower electronic states in our DFT code, 3 runs (159 atoms): 28 to 37 s each on one H100.", "HSE06 in our DFT code: both charges' relaxations, the points of both curves, and the searches for lower electronic states (159 atoms): 189 s on one H100.", "HSE06 relaxation of the perfect supercell, and band edges in the primitive cell, in our DFT code (160 atoms): 17 s on one H200.", "HSE06 electron–phonon couplings with the band edges in our DFT code (159 atoms): 148 s on one H100.", "DD-r²SCAN in our DFT code: both charges' relaxations, the points of both curves, and the searches for lower electronic states (159 atoms): 301 s on one H100.", "DD-r²SCAN relaxation of the perfect supercell, and band edges in the primitive cell, in our DFT code (160 atoms): 17 s on one H200.", "HISS in our DFT code: both charges' relaxations, the points of both curves, and the searches for lower electronic states (159 atoms): 261 s on one H100.", "HISS relaxation of the perfect supercell, and band edges in the primitive cell, in our DFT code (160 atoms): 24 s on one H200.", "r²SCAN in our DFT code: both charges' relaxations, the points of both curves, and the searches for lower electronic states (159 atoms): 1,440 s on 32 vCPUs (AMD EPYC 9755).", "r²SCAN relaxation of the perfect supercell, and band edges in the primitive cell, in our DFT code (160 atoms): 28 s on 32 vCPUs (AMD EPYC)."]}